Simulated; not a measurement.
{"formula": "PbO2", "space_group": "Pnma", "property": "effective masses", "method": {"name": "HSE06 with spin–orbit coupling and without phonons, as the bare bands' conductivity masses, averaged over each edge's carriers at 300 K", "program": "dft", "known_error": "We have no test on bands so narrow or on so narrow a gap, and in our tests on 15 crystals without moments and with gaps over 1 eV, HSE06's electron masses were typically 10% from the measured ones, while holes' are less sure."}, "notes": ["Coordinates of k are in the reciprocal axes of the conventional cell."], "caution": "Some of these results are doubtful; see the notes after them.", "values": {"electron_mass_mₑ": 0.13, "electron_mass_in_the_lightest_direction_mₑ": 0.12, "electron_mass_in_the_heaviest_direction_mₑ": 0.14, "electron_density_of_states_mass_mₑ": 0.13, "effective_density_of_conduction_states_at_300_K_per_cm3": 1.1e+18, "hole_mass_mₑ": 3.6, "hole_mass_in_the_lightest_direction_mₑ": 2.3, "hole_mass_in_the_heaviest_direction_mₑ": 6.8, "hole_density_of_states_mass_mₑ": 5.0, "effective_density_of_valence_states_at_300_K_per_cm3": 2.8e+20}, "structure": {"cell": {"a": 8.086, "b": 3.512, "c": 5.634}, "sites": [["Pb", "4c", 0.1643, 0.25, 0.1499], ["O", "4c", 0.3642, 0.25, 0.8816], ["O", "4c", 0.3899, 0.25, 0.3956]], "relaxed_in": "r²SCAN", "starting_structure": "a calculated one from the Materials Project"}, "ground_state": {"method": "r²SCAN", "program": "dft", "energy_above_hull_meV_per_atom": 65, "magnetic_order": "none"}, "notes_on_the_results": {"notes": ["Electrons at 300 K, from the DFT code's levels in HSE06, with spin–orbit coupling. The sums are on a k-mesh of 67,200 points, which is filled where there are carriers. HSE06's levels were found at 47 distinct points, and give a gap of 0.49 eV. The electrons lie in one valley at Γ.", "Over all their valleys, the conductivity mass is 0.12 mₑ along c, 0.13 along b and 0.14 along a, with a harmonic mean of 0.13. The density-of-states mass is 0.13 mₑ, and so the complexity factor is 0.9, which is that mass over the conductivity mass's harmonic mean in all three directions, both unrounded, to the power 3/2. Among the calculated states within 0.1 eV of the edge, the next band lies at least 3.40 eV higher at the same wavevector.", "Holes at 300 K, from the DFT code's levels in HSE06, with spin–orbit coupling. The sums are on a k-mesh of 2,880 points, which is filled where there are carriers. HSE06's levels were found at 444 distinct points, and give a gap of 0.49 eV. The holes lie in two valleys near k = (0, 0.42, 0).", "Over all their valleys, the conductivity mass is 2.35 mₑ along a, 3.69 along b and 6.76 along c, with a harmonic mean of 3.55. The density-of-states mass is 4.98 mₑ, and so the complexity factor is 1.7, which is that mass over the conductivity mass's harmonic mean in all three directions, both unrounded, to the power 3/2. Somewhere among the calculated states within 0.1 eV of the edge, the band meets the next.", "These values aren't quite converged: between two k-meshes the masses differ by up to 10%, and the complexity factors by up to 6%.", "Real carriers in bands so narrow often hop as small polarons, which are left out.", "The remaining notes are on the crystal's structure and ground state.", "The crystal lies 65 meV per atom above another structure of this formula, a measured one (COD 9014175) in space group P4_2/mnm.", "The ground state's bands, in r²SCAN, touch or overlap only slightly, and that functional can close a real gap."]}, "run_times": {"this_property": ["HSE06 single point with band energies, 2 runs (12 atoms, 108 k-points): 42 s (bands at 1 k-point) and 46 s (bands at 4 k-points) on 16 vCPUs (AMD EPYC).", "r²SCAN single point with band energies, 2 runs (12 atoms, 54 k-points, bands at 47 k-points): 6 s each on 4 vCPUs (AMD EPYC).", "HSE06+SOC single point with band energies, 43 runs (12 atoms, 72 k-points): from 3.8 min (bands at 1 k-point) to 29 min (bands at 14 k-points) on 16 vCPUs, summing to 8.7 h.", "Together these used 139 vCPU-hours."]}}